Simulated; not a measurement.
{"formula": "CsKFe2Br8", "space_group": "P-1", "property": "magnetic ordering temperature, exchange couplings and magnons", "method": {"name": "r²SCAN+U+rVV10 (U = 2.5 eV on Fe) fit to collinear orders' energies, with a classical Monte Carlo", "program": "The DFT code and UppASD 6.0.2", "known_error": "On oxides and fluorides with a U it was mostly too low, and came within a quarter of the measured ordering temperature for 7 of 9 in our first test but only 1 of 11 in a second, where it gave 0.1 to 2 times the measured one, and it was far too high for a ferromagnetic iodide."}, "notes": ["The couplings are from the energies of collinear orders, with the relaxed crystal held. 19 runs were made, in cells of up to 48 atoms. The k-meshes have 8 to 12 points.", "The magnons are from linear spin-wave theory without anisotropy.", "The Curie–Weiss temperature is much rougher than an ordering temperature, and can have the wrong sign where couplings compete.", "A coupling's neighbours are the number of such pairs that an atom of its first site has, on average.", "With the same couplings, quantum spins S would have mean-field and Curie–Weiss temperatures (S + 1)/S times as large as these classical ones.", "With a U the couplings and magnons may still be too strong. Classical spins order too low, which can hide that in the temperature.", "The remaining notes are on the crystal's structure and ground state.", "In our tests on five chlorides and bromides, the gap in r²SCAN with a U was up to 1.5 eV too narrow.", "r²SCAN+U+rVV10 can choose the wrong magnetic order, or give one to a crystal that really has none."], "values": {"neel_temperature_K": 24, "mean_field_temperature_K": 32, "curie_weiss_temperature_K": -17, "model_keeps_the_order": true, "magnon_bandwidth_meV": 4.1, "fastest_magnon_speed_km_per_s": 1.9, "slowest_magnon_speed_km_per_s": 1.4, "mean_spins_with_what_they_induce_μB": {"Fe": 5.0}, "chief_couplings": [{"pair": "Fe–Fe", "distance_Å": 5.54, "neighbours": 1, "spins": "parallel", "J_meV": 0.4}, {"pair": "Fe–Fe", "distance_Å": 5.95, "neighbours": 1, "spins": "parallel", "J_meV": 0.4}, {"pair": "Fe–Fe", "distance_Å": 6.35, "neighbours": 2, "spins": "parallel", "J_meV": 0.66}, {"pair": "Fe–Fe", "distance_Å": 6.56, "neighbours": 2, "spins": "opposed", "J_meV": -0.47}, {"pair": "Fe–Fe", "distance_Å": 7.55, "neighbours": 1, "spins": "opposed", "J_meV": -1.88}, {"pair": "Fe–Fe", "distance_Å": 7.57, "neighbours": 2, "spins": "opposed", "J_meV": -1.06}, {"pair": "Fe–Fe", "distance_Å": 7.71, "neighbours": 1, "spins": "parallel", "J_meV": -0.09}, {"pair": "Fe–Fe", "distance_Å": 8.12, "neighbours": 1, "spins": "opposed", "J_meV": -1.16}, {"pair": "Fe–Fe", "distance_Å": 8.47, "neighbours": 1, "spins": "parallel", "J_meV": -0.03}, {"pair": "Fe–Fe", "distance_Å": 9.1, "neighbours": 1, "spins": "opposed", "J_meV": -0.11}, {"pair": "Fe–Fe", "distance_Å": 9.17, "neighbours": 1, "spins": "opposed", "J_meV": -0.15}]}, "structure": {"cell": {"a": 6.354, "b": 6.559, "c": 11.255, "alpha": 88.41, "beta": 86.96, "gamma": 71.72}, "sites": [["Cs", "1a", 0, 0, 0], ["K", "1b", 0, 0, 0.5], ["Fe", "2i", 0.4758, 0.4218, 0.2615], ["Br", "2i", 0.139, 0.6332, 0.7391], ["Br", "2i", 0.2896, 0.7942, 0.2607], ["Br", "2i", 0.3813, 0.2708, 0.4397], ["Br", "2i", 0.4068, 0.2732, 0.085]], "relaxed_in": "r²SCAN+U+rVV10 (U = 2.5 eV on Fe)", "starting_structure": "a calculated one from the Alexandria database"}, "ground_state": {"method": "r²SCAN+U+rVV10", "program": "dft", "energy_above_hull_meV_per_atom": 36, "magnetic_order": "antiferromagnetic"}, "notes_on_the_results": {"notes": ["They are fitted to E = −Σ J e·e over pairs of unit vectors, so a positive J favours parallel spins. There are 11 couplings, out to 9.2 Å, which take in those of longer bonds. The fit has no separate term for 2 bonds within that reach, the shortest at 8.94 Å, so their couplings are either missing or taken in by others. The fit misses the energies by 0.01 meV per spin, where those energies span 7.3 meV per spin.", "All of one atom's couplings add up to: Fe +8.34 meV. In such a sum each counts as positive where it favours this order. In the model, parallel spins lie 6.4 meV per spin above this order, with the structure held.", "In the model this order is stable against every small turn, so no spiral, canting or other order lies lower.", "The remaining notes are on the crystal's structure and ground state.", "The crystal's relaxation began in space group C2/m with 12 atoms in the primitive cell, and didn't keep that symmetry."]}, "run_times": {"this_property": ["r²SCAN+U+rVV10 single point, 19 runs (spin-polarised): from 11 s (24 atoms, 12 k-points) to 50 s (48 atoms, 8 k-points) on 16 vCPUs, summing to 9.1 min.", "UppASD, classical Heisenberg Monte Carlo temperature scan with the model's ground state and spin waves (4 spins and 28 couplings per cell, supercells of some thousands of spins): 14 s on 16 vCPUs (Intel Xeon).", "Together these used 2.5 vCPU-hours."]}}